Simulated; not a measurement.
{"formula": "RbAcVS4", "space_group": "P2_1/m", "property": "orbital make-up of the electronic states", "method": {"name": "r²SCAN+rVV10, with Löwdin's projections of the states", "program": "our DFT code", "known_error": "In our tests on 61 crystals, our DFT code and VASP agreed within 0.05 eV on a centre and 1 point on a share nine times in ten, but another choice of orbitals often changes a share by 10 to 60% of itself, and typically moves a centre by 0.1 eV, or by 0.3 for an early metal's d and 0.7 for a metal's p."}, "notes": ["Our DFT code projects the states on free atoms' orbitals, made orthogonal by Löwdin's method, and our own script averages over energy, so counts and shares are approximate.", "A shell's centre is the mean energy of the middle 80% of its filled states, over all its element's atoms, and its marks are the means around their 10% and 90% points. Its count includes its share of the bonds, so a formally empty shell has one too.", "Energies are from the valence-band top, and states are counted down to −12 eV, or −17 for Rb 4p, Ac 6d, V 3d and S 3p. A shell may have gaps between its marks, so its centre is a mean and needn't be a level. Weight in a distant band can pull a mark far out, and the centre too.", "The shares of the highest filled and the lowest empty state are means over any states that are degenerate with them. Those within 0.3 eV can differ, since a flatter band nearby can outweigh that state.", "The rest of the states lies in shells that aren't named, such as most elements' outer s, or in no orbital, as between the atoms. Most metals' empty p shells aren't projected on, so their neighbours' counts and shares take in part of that weight.", "The d shell of Ac is wide enough to take in part of the neighbours' states, so its weight in the filled states can be too high.", "The f shell of Ac is empty in the free atom, so its count is mixed in from other states, and its weight in the filled states depends much on the projection.", "These states are calculated without spin–orbit coupling, which would split Rb 4p.", "The remaining notes are on the crystal's structure and ground state.", "r²SCAN+rVV10 can choose the wrong magnetic order, or give one to a crystal that really has none."], "caution": "The crystal's structure or ground state is in some doubt; see the notes after the results.", "values": {"filled_shells": {"Rb 4p": {"electrons_per_atom": 6.0, "centre_eV": -11.3, "lower_mark_eV": -11.4, "upper_mark_eV": -11.2}, "Ac 6d": {"electrons_per_atom": 1.8, "centre_eV": null, "lower_mark_eV": null, "upper_mark_eV": -2.3}, "Ac 5f": {"electrons_per_atom": 0.4, "centre_eV": -3.07, "lower_mark_eV": -4.5, "upper_mark_eV": -1.8}, "V 3d": {"electrons_per_atom": 3.7, "centre_eV": -3.13, "lower_mark_eV": null, "upper_mark_eV": -0.2}, "S 3p": {"electrons_per_atom": 4.7, "centre_eV": -3.23, "lower_mark_eV": -4.4, "upper_mark_eV": -2.1}}, "shares_within_0.3_eV_of_the_valence_band_top_percent": {"V 3d": 63, "S 3p": 28, "Ac 6d": 4, "Ac 5f": 1, "the rest": 4}, "shares_within_0.3_eV_of_the_conduction_band_bottom_percent": {"V 3d": 68, "S 3p": 22, "Ac 6d": 4, "Ac 5f": 2, "the rest": 4}, "shares_of_the_highest_filled_state_percent": {"V 3d": 62, "S 3p": 32, "Ac 6d": 3, "Ac 5f": 1, "the rest": 2}, "shares_of_the_lowest_empty_state_percent": {"V 3d": 69, "S 3p": 20, "Ac 6d": 4, "Ac 5f": 2, "the rest": 5}}, "structure": {"cell": {"a": 6.892, "b": 6.702, "c": 8.973, "beta": 107.87}, "sites": [["Rb", "2e", 0.2278, 0.25, 0.4356], ["Ac", "2e", 0.2668, 0.25, 0.9481], ["V", "2e", 0.7165, 0.25, 0.8146], ["S", "2e", 0.8902, 0.25, 0.0654], ["S", "2e", 0.8995, 0.25, 0.6554], ["S", "4f", 0.5009, 0.0016, 0.2241]], "relaxed_in": "r²SCAN+rVV10", "starting_structure": "a calculated one from the Alexandria database"}, "ground_state": {"method": "r²SCAN+rVV10", "program": "our DFT code", "energy_above_hull_meV_per_atom": 53, "magnetic_order": "antiferromagnetic"}, "notes_on_the_results": {"notes": ["Part of Ac 6d lies far down, among the s bands, which pull its lower mark down to −13.0 eV, and can pull its centre too, which comes out at −5.07 eV, so neither is given as a value.", "Part of V 3d lies far down, among the s bands, which pull its lower mark down to −6.1 eV, so that isn't given as a value.", "The highest energy at which Rb 4p holds most of the states is −11.19 eV, and the next band begins 6.25 eV above that.", "The remaining notes are on the crystal's structure and ground state.", "The ground state's band edges weren't searched for again with spin–orbit coupling, so its gap with that may be too wide.", "Calculated moments can open a gap as narrow as this crystal's in one that is really a metal, as r²SCAN's do in TaSe₂, though a real gap may also be wider."]}, "run_times": {"this_property": ["Our DFT code, r²SCAN+rVV10 single point with density of states (28 atoms, 60 k-points, 315-point k-mesh for the density of states, spin-polarised): 3.0 min on 16 vCPUs (AMD EPYC)."]}}